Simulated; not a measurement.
{"formula": "Ru2Si3", "space_group": "Pbcn", "property": "elastic stiffness", "method": {"name": "r²SCAN, from the stresses under strains of about 1% with the atoms relaxed, at 0 K", "program": "dft", "known_error": "In our tests of r²SCAN on semiconductors and insulators without moments, the bulk modulus was typically 6% from the measured one (167 crystals), and the shear modulus 4%, mostly too high (57)."}, "notes": ["The constants are the independent ones, in Voigt's notation, with x along a and y in the plane of a and b.", "The first three moduli are a polycrystal's, as Hill's means of Reuss's and Voigt's bounds, and they give the sound speeds and the Debye temperature. The hydrostatic bulk modulus is a single crystal's, in the limit of zero pressure. The minimum conductivity is Cahill's estimate of what vibrations alone would carry in the same solid fully disordered, at high temperature, and isn't the crystal's.", "An elastically stable crystal can still have unstable vibrations.", "The remaining notes are on the crystal's structure and ground state.", "In an intermetallic compound, boride, carbide or silicide of a transition metal, the gap in r²SCAN can be too wide as well as too narrow."], "caution": "The crystal's structure or ground state is in some doubt; see the notes after the results.", "values": {"bulk_modulus_GPa": 217, "shear_modulus_GPa": 128, "young_modulus_GPa": 321, "poisson_ratio": 0.25, "elastically_stable": true, "elastic_constants_GPa": {"C11": 353, "C12": 146, "C13": 120, "C22": 409, "C23": 135, "C33": 391, "C44": 140, "C55": 106, "C66": 147}, "density_g_per_cm3": 6.93, "hydrostatic_bulk_modulus_GPa": 216, "bulk_modulus_bounds_GPa": [216, 217], "shear_modulus_bounds_GPa": [127, 129], "universal_anisotropy_index": 0.08, "bulk_over_shear_modulus": 1.7, "young_moduli_along_x_y_z_GPa": [286, 328, 329], "linear_compressibilities_along_x_y_z_per_TPa": [1.76, 1.3, 1.57], "longitudinal_sound_speed_km_per_s": 7.48, "transverse_sound_speed_km_per_s": 4.3, "mean_sound_speed_km_per_s": 4.77, "debye_temperature_K": 593, "minimum_lattice_thermal_conductivity_W_per_m_K": 1.6}, "measured": ["Measured on Ru2Si3 (phase not stated): Debye temperature 435 K (1.5 to 5 K).", "Measured: density 6.96 g/cm³ (300 K).", "Measured: density 7 g/cm³."], "structure": {"cell": {"a": 11.084, "b": 8.946, "c": 5.537}, "sites": [["Ru", "4c", 0, 0.0399, 0.25], ["Ru", "4c", 0, 0.5761, 0.25], ["Ru", "8d", 0.2457, 0.1877, 0.2372], ["Si", "8d", 0.0739, 0.2061, 0.9427], ["Si", "8d", 0.1328, 0.3971, 0.3964], ["Si", "8d", 0.1792, 0.0631, 0.5869]], "relaxed_in": "r²SCAN", "starting_structure": "a calculated one from the Materials Project"}, "ground_state": {"method": "r²SCAN", "program": "dft", "energy_above_hull_meV_per_atom": 0, "magnetic_order": "none"}, "notes_on_the_results": {"notes": ["The remaining notes are on the crystal's structure and ground state.", "Learned potentials relaxed some other structures of this formula and put them higher, and DFT didn't calculate them, so one may still be lower."]}, "run_times": {"this_property": ["r²SCAN relaxation in a fixed cell for the elastic constants, 7 runs (40 atoms, 108 k-points): from 91 s (2 steps) to 6.4 min (6 steps) on 16 vCPUs, summing to 24 min.", "r²SCAN single point for the elastic constants (40 atoms, 108 k-points): 16 s on 16 vCPUs (AMD EPYC).", "Together these used 6.5 vCPU-hours."]}}